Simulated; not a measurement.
{"material": "amorphous Si₅₄La₂₈P₁₈ oxide", "family": "silicate glasses and oxynitrides", "design": {"base": "Si", "second": "La", "second_percent": 28, "third": "P", "third_percent": 18, "fourth": null, "fourth_percent": 0, "nitrogen": 0}, "nominal_atomic_percent": {"La": 9.49, "O": 66.1, "P": 6.1, "Si": 18.31}, "method": "One cell of this glass, which learned potentials quenched from the melt and DFT then relaxed. One cell's values scatter about the glass's. Springs kept the hot anions from pairing. So fast a quench leaves more disorder than a real glass has, and the composition may really crystallise or unmix. VASP then calculated the cells in r²SCAN+rVV10 at one k-point, without spin. A cell counts as relaxed if no force is over 0.15 eV/Å. A learned potential proposes how the ions follow a strain or a field, and directions in which it slides are pinned. That can leave one cell's modulus a fifth too high. The moduli are Voigt's averages, an upper bound. Neighbours are counted within 1.32 times the cation's usual distance to its three nearest anions, and their means are over the cations. The mean bond length averages each kind of bond's median. The formation energy is from the elements' crystals and molecules, whose runs had their own cutoff and k-meshes, with no correction. The electrons' responses are plain r²SCAN's. The spectrum is of independent electrons on a finer mesh, with the empty bands raised by HSE06's shift. Tauc's line is fitted where α is 30,000 to 200,000 per cm, and no gap is given where it ends well below the cells' lowest transitions. The index is at 633 nm, from ε∞ in a finite field, with that spectrum's dispersion.", "check_against_measurements": {"summary": "Against measurements on dense films and bulk glasses of oxides and oxynitrides, this method's mean error, and its root-mean-square error in a change, were: density 1% low and 5% (45 cases); Young's modulus 18% low and 21% (29 cases); index 1% high and 3% (34 cases); dielectric constant κ 3% low and 37% (76 cases); Tauc gap 13% low and 23% (31 cases, and 1 with no value). Over amorphous materials of all sorts, they were 1% high and 2% for 50 bond lengths, and 1% high and 13% for 53 coordination numbers. No formation energy or thermal conductivity was compared.", "properties": {"density": {"bar": "met", "least_change_taken_as_resolved": "12%"}, "Young's modulus": {"bar": "missed, with an error in a change of 21% (23% among films), against a bar of 11% and 64% for predicting no change", "least_change_taken_as_resolved": "26%"}, "refractive index": {"bar": "missed, with an error in a change of 4.1% among films, against a bar of 3.5% and 19% for predicting no change", "least_change_taken_as_resolved": "7%"}, "dielectric constant κ": {"bar": "missed, with an error in a change of 37% (45% among films), against a bar of 15% and 90% for predicting no change", "least_change_taken_as_resolved": "57%"}, "Tauc gap": {"bar": "missed, with an error in a change of 23%, against a bar of 9% and 39% for predicting no change", "least_change_taken_as_resolved": "26%"}, "mean bond length": {"bar": "missed, with an error in a change of 2.7% among films, against a bar of 2% and 22% for predicting no change", "least_change_taken_as_resolved": "4%"}, "mean coordination number": {"bar": "missed, with an error in a change of 13% (15% among films), against a bar of 10% and 69% for predicting no change", "least_change_taken_as_resolved": "17%"}}}, "atoms_in_the_cell": {"La": 10, "O": 68, "P": 6, "Si": 19}, "density_g_per_cm3": 3.621, "youngs_modulus_gpa": 61.592, "mean_coordination": 4.971, "mean_bond_length_angstrom": 2.001, "formation_energy_ev_per_atom": -3.113, "bulk_modulus_gpa": 51.644, "shear_modulus_gpa": 23.667, "failures": [], "structure_from_the_learned_potential": {"cubic_cell_side_angstrom": 11.338, "positions_angstrom": {"La": [[7.048, 3.48, 3.284], [7.839, 6.386, 9.234], [2.355, 6.896, 2.641], [6.027, 3.002, 7.374], [3.017, 8.299, 10.56], [0.346, 10.85, 2.782], [8.731, 8.643, 6.551], [9.074, 10.732, 10.118], [4.504, 0.511, 9.485], [6.07, 11.258, 1.902]], "O": [[10.325, 8.245, 2.449], [1.518, 2.972, 7.499], [10.672, 3.184, 5.963], [5.89, 7.229, 10.633], [9.147, 6.042, 3.437], [6.107, 8.67, 7.499], [0.567, 4.405, 0.148], [11.305, 0.905, 6.873], [8.144, 7.069, 0.228], [2.709, 5.953, 0.429], [5.886, 5.459, 7.608], [1.498, 0.813, 0.727], [6.836, 2.212, 5.305], [4.404, 7.374, 3.564], [7.205, 3.169, 0.882], [1.044, 8.123, 9.464], [0.59, 8.724, 6.881], [4.019, 2.766, 8.377], [6.905, 9.308, 0.477], [4.09, 8.644, 1.469], [8.07, 3.99, 8.389], [4.191, 0.901, 0.589], [6.533, 4.77, 5.287], [8.289, 8.405, 4.294], [6.783, 10.883, 5.483], [1.21, 6.301, 7.603], [9.528, 10.687, 7.627], [8.787, 2.384, 10.395], [7.442, 0.757, 0.173], [6.79, 11.05, 8.911], [10.251, 9.632, 0.381], [3.715, 2.791, 4.988], [2.795, 3.211, 0.736], [3.283, 4.912, 3.404], [9.71, 4.87, 10.129], [1.868, 7.142, 5.222], [11.175, 0.308, 9.999], [3.029, 5.003, 6.105], [9.683, 4.782, 1.388], [10.374, 10.413, 5.29], [4.499, 0.316, 4.384], [7.907, 6.442, 6.631], [11.265, 1.453, 3.862], [0.235, 5.659, 2.821], [5.255, 2.242, 2.849], [4.884, 0.582, 7.035], [2.438, 10.59, 10.142], [10.818, 6.871, 0.175], [7.83, 8.761, 9.188], [8.985, 1.026, 5.877], [2.11, 1.703, 9.702], [1.211, 8.627, 1.176], [6.291, 2.39, 9.954], [10.053, 3.752, 3.573], [2.393, 4.339, 9.684], [10.64, 7.621, 4.951], [7.821, 0.93, 3.351], [4.898, 9.488, 9.589], [1.253, 9.344, 4.155], [3.6, 7.43, 7.211], [1.298, 3.672, 4.48], [10.074, 7.367, 8.18], [5.82, 9.41, 3.153], [4.433, 9.538, 5.8], [2.777, 1.46, 2.802], [10.509, 2.832, 8.575], [5.675, 7.074, 5.664], [6.208, 7.296, 1.825]], "P": [[6.812, 7.779, 0.399], [5.108, 8.225, 2.556], [10.091, 0.051, 6.403], [10.21, 5.096, 2.814], [7.329, 2.223, 11.049], [6.515, 5.914, 6.28]], "Si": [[2.509, 3.001, 8.792], [0.739, 8.359, 5.306], [9.537, 7.666, 3.723], [5.134, 11.016, 5.758], [10.983, 8.324, 0.909], [1.345, 0.399, 10.415], [4.051, 1.756, 3.795], [2.835, 4.156, 4.701], [0.332, 7.625, 8.144], [2.447, 6.426, 6.583], [2.882, 1.647, 1.158], [11.238, 2.915, 4.457], [7.616, 0.852, 4.943], [2.195, 4.52, 11.295], [6.377, 9.496, 8.931], [4.875, 8.195, 6.548], [0.009, 2.517, 7.256], [10.593, 5.3, 0.092], [9.261, 3.505, 9.298]]}}, "structure_relaxed_by_dft": {"cubic_cell_side_angstrom": 11.36, "positions_angstrom": {"La": [[7.092, 3.49, 3.303], [7.895, 6.411, 9.224], [2.39, 6.91, 2.655], [6.036, 3.025, 7.414], [2.978, 8.336, 10.596], [0.335, 10.86, 2.751], [8.69, 8.698, 6.529], [9.082, 10.713, 10.152], [4.496, 0.501, 9.499], [6.097, 11.307, 1.914]], "O": [[10.347, 8.204, 2.456], [1.515, 2.974, 7.516], [10.69, 3.172, 5.953], [5.967, 7.265, 10.628], [9.187, 6.023, 3.458], [6.076, 8.677, 7.521], [0.578, 4.425, 0.14], [11.324, 0.901, 6.886], [8.207, 7.115, 0.224], [2.718, 5.975, 0.428], [5.889, 5.464, 7.61], [1.511, 0.836, 0.739], [6.843, 2.215, 5.354], [4.479, 7.361, 3.53], [7.234, 3.153, 0.896], [1.011, 8.142, 9.478], [0.599, 8.754, 6.883], [4.02, 2.745, 8.401], [6.957, 9.35, 0.449], [4.109, 8.655, 1.462], [8.078, 3.999, 8.41], [4.208, 0.905, 0.602], [6.563, 4.796, 5.288], [8.283, 8.401, 4.277], [6.808, 10.9, 5.521], [1.166, 6.322, 7.607], [9.548, 10.706, 7.664], [8.801, 2.394, 10.411], [7.486, 0.755, 0.182], [6.777, 11.055, 8.97], [10.29, 9.681, 0.459], [3.736, 2.803, 5.011], [2.812, 3.23, 0.737], [3.277, 4.933, 3.434], [9.735, 4.876, 10.145], [1.842, 7.151, 5.218], [11.174, 0.318, 10.055], [2.988, 5.002, 6.128], [9.727, 4.812, 1.392], [10.378, 10.422, 5.328], [4.544, 0.329, 4.392], [7.9, 6.476, 6.649], [11.264, 1.43, 3.843], [0.262, 5.665, 2.837], [5.294, 2.26, 2.87], [4.878, 0.548, 7.061], [2.421, 10.622, 10.18], [10.841, 6.895, 0.151], [7.835, 8.777, 9.163], [9.005, 1.019, 5.915], [2.098, 1.712, 9.727], [1.218, 8.615, 1.187], [6.306, 2.37, 9.994], [10.097, 3.748, 3.553], [2.405, 4.346, 9.698], [10.632, 7.645, 4.972], [7.838, 0.943, 3.389], [4.873, 9.491, 9.607], [1.224, 9.356, 4.145], [3.574, 7.437, 7.203], [1.309, 3.631, 4.476], [10.061, 7.421, 8.169], [5.838, 9.438, 3.131], [4.448, 9.541, 5.773], [2.811, 1.487, 2.814], [10.517, 2.844, 8.57], [5.668, 7.076, 5.679], [6.256, 7.343, 1.79]], "P": [[6.874, 7.82, 0.377], [5.146, 8.244, 2.531], [10.109, 0.042, 6.437], [10.262, 5.102, 2.818], [7.355, 2.218, 11.077], [6.52, 5.928, 6.288]], "Si": [[2.508, 3.002, 8.809], [0.715, 8.378, 5.308], [9.544, 7.656, 3.732], [5.147, 11.024, 5.77], [11.002, 8.329, 0.925], [1.332, 0.42, 10.451], [4.084, 1.772, 3.815], [2.828, 4.154, 4.721], [0.304, 7.662, 8.143], [2.409, 6.433, 6.588], [2.901, 1.667, 1.17], [11.261, 2.893, 4.446], [7.635, 0.861, 4.985], [2.209, 4.535, 11.312], [6.361, 9.496, 8.955], [4.857, 8.201, 6.551], [0.006, 2.519, 7.257], [10.623, 5.319, 0.082], [9.28, 3.512, 9.314]]}}, "run_times": ["melt and quench on the learned potential PET-MAD-S 1.6 (with VASP's single points, to correct its pressure), 6 runs (100 to 103 atoms): 8,355 to 10,329 s each on 4 vCPUs (AMD EPYC).", "r²SCAN+rVV10 relaxation in VASP, 6 runs (100 to 103 atoms): 371 to 2,087 s each on 16 vCPUs (AMD EPYC, Intel Xeon).", "r²SCAN response to a field in VASP, 4 runs (100 to 103 atoms): 1,407 to 3,422 s each on 16 vCPUs (AMD EPYC, Intel Xeon).", "r²SCAN response to a field in VASP (again, by damped steps, as the Born charges had missed their sum rule), 2 runs (100 to 103 atoms): 2,242 to 2,779 s each on 16 vCPUs (AMD EPYC).", "r²SCAN+rVV10 force constants in VASP, 4 runs (100 to 103 atoms): 623 to 919 s each on 16 vCPUs (AMD EPYC).", "r²SCAN+rVV10 elastic constants in VASP, with no result: 1,424 s on 16 vCPUs (AMD EPYC).", "HSE06 levels in VASP, 4 runs (100 to 103 atoms): 280 to 400 s each on 16 vCPUs (AMD EPYC, Intel Xeon).", "r²SCAN optical spectrum in VASP, 4 runs (100 to 103 atoms): 727 to 983 s each on 16 vCPUs (AMD EPYC, Intel Xeon).", "r²SCAN+rVV10 elastic constants in VASP, 5 runs (101 to 103 atoms): 1,100 to 1,972 s each on 16 vCPUs (AMD EPYC, Intel Xeon)."]}